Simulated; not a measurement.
{"formula": "RbInBr2", "space_group": "P4/mmm", "property": "refractive index and optical absorption", "method": {"name": "r²SCAN+rVV10 by independent particles, moved to HSE06's gap, without excitons, local fields, phonons or spin–orbit coupling", "program": "dft", "known_error": "In our tests on 54 crystals with direct gaps over 1.2 eV, it missed the refractive index measured below the gap by 3% on average, while Abbe numbers were about a quarter too high, and absorption near the edge was often only half the measured."}, "notes": ["The onsets share the error of HSE06's gap. In our tests on 31 oxides and halides of Zn, Cd, Ga, In, Ge, Sn or Sb, HSE06's gap was nearly always narrower than the measured one, by 0.55 eV on average.", "The remaining notes are on the crystal's structure and ground state.", "The gap of a halide in r²SCAN+rVV10 is typically 25 to 35% too narrow, by our tests."], "structure": {"cell": {"a": 4.733, "c": 6.676}, "sites": [["Rb", "1a", 0, 0, 0], ["In", "1d", 0.5, 0.5, 0.5], ["Br", "1b", 0, 0, 0.5], ["Br", "1c", 0.5, 0.5, 0]], "relaxed_in": "r²SCAN+rVV10", "starting_structure": "a calculated one from the Open Quantum Materials Database"}, "values": {"refractive_index_at_long_wavelengths": 2.04, "electronic_permittivity": 4.16, "refractive_index_at_589_nm": 2.22, "refractive_index_at_589_nm_by_polarisation": {"across c": 2.23, "along c": 2.21}, "birefringence_at_long_wavelengths": 0.012, "birefringence_at_589_nm": 0.015, "abbe_number": null, "onset_of_direct_absorption_at_1_per_μm_eV": 2.34, "onset_above_band_gap_eV": 0.04, "onset_of_direct_absorption_at_10_per_μm_eV": 3.13, "direct_absorption_at_589_nm_per_μm": 0, "efficiency_of_an_ideal_solar_cell_0.5_μm_thick_by_direct_absorption_percent": 14.9}, "ground_state": {"method": "r²SCAN+rVV10", "program": "dft", "energy_above_hull_meV_per_atom": 51, "magnetic_order": "none"}, "notes_on_the_results": {"notes": ["Every transition is moved up by 0.42 eV, which makes the least direct gap 2.30 eV, as in HSE06. That is also its band gap.", "The transition across r²SCAN+rVV10's least direct gap, at R, is allowed: its Kane energy 2|p|²/m is 1.92 eV, as a mean over polarisations (2.9 across c and 0.00 along c).", "Some polarisation reaches 1 per μm at 2.32 eV, and at 2.87 eV all of them do, a spread of 0.56 eV. By axis, it is first reached at 2.32 eV across c and 2.87 eV along c.", "Up to 9 eV, the mean ε₂, smoothed by 0.1 eV, has peaks of 4.4 at 4.4 eV, 4.2 at 5.7 eV, 3.0 at 7.0 eV and 2.8 at 7.8 eV.", "The mean index rises by 0.1787 from 656 to 486 nm, for an Abbe number of 6.8, which doesn't count, since the crystal absorbs at or near those wavelengths.", "Sunlight (AM1.5G) offers 9.0 mA/cm² above the band gap of 2.30 eV, of which a film 500 nm thick on a mirror, with no reflection at its front, absorbs 8.1. With only the radiative loss of a perfect absorber with that gap, a film's efficiency would be 14.9%."]}, "run_times": {"this_property": ["HSE06 single point with band energies (4 atoms, 64 k-points, bands at 1 k-point): 4 s on 16 vCPUs (AMD EPYC).", "r²SCAN+rVV10 single point with independent-particle optics (4 atoms, 108 k-points, 44 bands, k·p interpolation between the k-points): 22 s on 4 vCPUs (Intel Xeon).", "r²SCAN+rVV10 single point with independent-particle optics (4 atoms, 108 k-points, 1 k-point for the optics, 10 empty bands): 10 s on 4 vCPUs (Intel Xeon).", "Together these used 3.2 vCPU-minutes."]}}